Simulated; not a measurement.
{"formula": "SrCaRh", "space_group": "Pmma", "property": "electric field gradients and quadrupole couplings", "method": {"name": "r²SCAN", "program": "dft", "known_error": "In our tests on 74 crystals, 83 quadrupole couplings of various elements lay typically 10% from the measured ones, and within 25% four times in five, though small ones can be far off."}, "notes": ["The gradients are for atoms at rest. Vzz is the tensor's principal value of largest size. A coupling is the size of eQVzz/h, for the isotope's tabulated quadrupole moment Q (Stone, IAEA, INDC(NDS)-0833, 2021). A site's number counts its element's sites in the structure's order."], "caution": "Some of these results are doubtful; see the notes after them.", "values": {"sites": {"Sr1": {"Vzz_1e21_V_per_m2": 4.7, "asymmetry": 0.75, "isotope": "87Sr", "quadrupole_coupling_size_MHz": 34.6, "highest_NQR_line_MHz": 5.5}, "Sr2": {"Vzz_1e21_V_per_m2": 3.27, "asymmetry": 0.09, "isotope": "87Sr", "quadrupole_coupling_size_MHz": 24.1, "highest_NQR_line_MHz": 4.02}, "Ca1": {"Vzz_1e21_V_per_m2": -1.7, "asymmetry": 0.12, "Vzz_axis": "along c", "isotope": "43Ca", "quadrupole_coupling_size_MHz": 1.68, "highest_NQR_line_MHz": 0.359}, "Ca2": {"Vzz_1e21_V_per_m2": 1.89, "asymmetry": 0.54, "Vzz_axis": "at 70° to its shortest bond (to Rh)", "isotope": "43Ca", "quadrupole_coupling_size_MHz": 1.87, "highest_NQR_line_MHz": 0.388}, "Rh1": {"Vzz_1e21_V_per_m2": 3.89, "asymmetry": 0.21}, "Rh2": {"Vzz_1e21_V_per_m2": 0.9, "asymmetry": 0.79}}}, "structure": {"cell": {"a": 14.14, "b": 4.438, "c": 8.197}, "sites": [["Sr", "2e", 0.25, 0, 0.1378], ["Sr", "4i", 0.0438, 0, 0.7986], ["Ca", "2f", 0.25, 0.5, 0.799], ["Ca", "4j", 0.1302, 0.5, 0.4196], ["Rh", "2e", 0.25, 0, 0.5532], ["Rh", "4j", 0.0904, 0.5, 0.0527]], "relaxed_in": "r²SCAN", "starting_structure": "a calculated one from the Alexandria database"}, "ground_state": {"method": "r²SCAN", "program": "dft", "energy_above_hull_meV_per_atom": 48, "magnetic_order": "none"}, "notes_on_the_results": {"notes": ["At Sr1, Sr2, Rh1 and Rh2, a coarser mesh of k-points may change the gradient by up to a quarter, or by 0.04 × 10²¹ V/m² where it is small."]}, "run_times": {"this_property": ["r²SCAN single point with electric field gradients, 2 runs (18 atoms): 24 s (392 k-points) and 27 s (180 k-points) on 16 vCPUs."]}}